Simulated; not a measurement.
{"formula": "LuTiGe", "space_group": "P4/nmm", "property": "magnetic ground state among collinear orders", "method": {"name": "r²SCAN", "program": "dft", "known_error": "On metals with no moment on V to Ni or in an f shell in our tests, it told rightly whether a magnet has a net moment or is an antiferromagnet in 4 of 7, gave moments to 7 of 18 that have no magnetic order, and made weak magnets' moments several times too large. Its competing phases and elements may have used one too. Put on one zero, their energies agreed within 0.13 meV per atom in nine of ten, but about one magnetic run in fifty ended in another state."}, "notes": ["The moments are spins alone, and a site's is that within a sphere whose radius is about 0.4 of its atom's shortest bond.", "r²SCAN can give a metal moments that are too large, or that the real one lacks, and can choose the wrong order."], "caution": "Some of these results are doubtful; see the notes after them.", "values": {"magnetic_order": "ferromagnetic", "kind_of_order_is_decided_in_this_method": true, "net_moment_μB_per_formula_unit": 0.52, "magnetisation_T": 0.1, "site_moments_μB": {"Lu": -0.12, "Ti": 0.69}, "spin_polarisation_at_fermi_level_percent": -33, "list_of_orders": [{"order": "parallel spins", "energy_meV_per_magnetic_atom": 0}, {"order": "spins opposed in none of the Ti–Ti pairs at 2.82 Å, none at 3.99 Å and all at 7.51 Å", "energy_meV_per_magnetic_atom": 14.1}, {"order": "spins opposed in 1/4 of the Ti–Ti pairs at 2.82 Å, half at 3.99 Å and none at 7.51 Å", "energy_meV_per_magnetic_atom": 14.1}, {"order": "spins opposed in half of the Ti–Ti pairs at 2.82 Å, all at 3.99 Å and none at 7.51 Å", "energy_meV_per_magnetic_atom": 28}]}, "structure": {"origin_choice": 2, "cell": {"a": 3.986, "c": 7.513}, "sites": [["Lu", "2c", 0.25, 0.25, 0.3471], ["Ti", "2a", 0.75, 0.25, 0], ["Ge", "2c", 0.25, 0.25, 0.7483]], "relaxed_in": "r²SCAN", "starting_structure": "a calculated one from the Materials Project"}, "ground_state": {"method": "r²SCAN", "program": "dft", "energy_above_hull_meV_per_atom": 0}, "notes_on_the_results": {"notes": ["By their coarse meshes of k-points, the list's energies can be several meV off.", "The polarisation is averaged over about 0.1 eV, and is negative since it favours the minority spin.", "Learned potentials relaxed some other structures of this formula and put them higher, and DFT didn't calculate them, so one may still be lower.", "This is the lowest state found from 11 collinear starts. The list's distances and energies, per Ti, are from rougher runs with fewer k-points, on the structure relaxed from parallel spins. With the two compared states relaxed and with the full k-points, the best other state of short period lies 12.6 meV per Ti higher. An order that turns over less often, as with two layers up and two down, lies closer to parallel spins, at +10.7 meV per Ti with the full k-points, but isn't counted as the best other state. The list leaves out further states, from +32 up."]}}